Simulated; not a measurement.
{"formula": "ScZr2Ga", "space_group": "P4/mmm", "property": "Bader charges", "method": {"name": "r²SCAN, with Bader's analysis of the density", "program": "our DFT code", "known_error": "In our tests on over 100 crystals, our DFT code's and VASP's mean charges of an element differed by 0.01 e in the median, and by about 0.3 e at most, in perchlorates, where our DFT code's match a calculation with all the electrons."}, "notes": ["A Bader charge is not an oxidation state: in a salt it's usually smaller, and in an alloy it also counts how the atoms share the space.", "Our own script averages the atoms' charges, and gives any maximum of the density on a bond between two like atoms of a non-metal or metalloid to those atoms.", "Electrons between the atoms, as in an electride, count as an atom's unless the density has a maximum there."], "caution": "The crystal's structure or ground state is in some doubt; see the notes after the results.", "values": {"mean_charges_e": {"Sc": 1.16, "Zr": 0.29, "Ga": -1.74}, "mean_basin_volumes_Å3": {"Sc": 12.9, "Zr": 21.0, "Ga": 26.9}}, "structure": {"cell": {"a": 4.332, "c": 4.361}, "sites": [["Sc", "1a", 0, 0, 0], ["Zr", "2e", 0, 0.5, 0.5], ["Ga", "1c", 0.5, 0.5, 0]], "relaxed_in": "r²SCAN", "starting_structure": "a calculated one from the Alexandria database"}, "ground_state": {"method": "r²SCAN", "program": "our DFT code", "energy_above_hull_meV_per_atom": 83, "magnetic_order": "antiferromagnetic", "kind_of_order_is_decided_in_this_method": false}, "notes_on_the_results": {"notes": ["The remaining notes are on the crystal's structure and ground state.", "The magnetic order is undecided, since the lowest states are too close to rank with confidence. DFT often gives a metal weak moments that the real one lacks, so this one's may not be real."]}, "run_times": {"this_property": ["Our DFT code, r²SCAN single point with Bader charges (8 atoms, 1,280 k-points, spin-polarised): 27 s on 16 vCPUs (AMD EPYC)."]}}